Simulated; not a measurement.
{"formula": "Tl2AtBr", "space_group": "R-3m", "property": "band gap", "method": {"name": "HSE06, without phonons or spin–orbit coupling, but for the values that name the coupling", "program": "dft", "known_error": "In our tests on ten halides of Tl or Pb, HSE06 without spin–orbit coupling missed the measured gap by 0.3 eV on average, either way."}, "notes": ["The change that spin–orbit coupling makes to the gap is from HSE06 made self-consistent with it.", "In our tests on five halides of Tl or Pb, HSE06's gap with the coupling was 0.4 to 1.0 eV narrower than the measured one.", "The remaining notes are on the crystal's structure and ground state.", "Nearly all the compounds of At from which the hull is built are copies of like elements' compounds, so a missing competing phase is likelier than usual.", "Spin–orbit coupling, left out unless a result names it, is strong in At. In our r²SCAN tests it raised four astatides' formation energies by 0.2 eV per At atom, lowered KAtF₄'s by as much, and narrowed the astatides' gaps by up to 0.9 eV."], "structure": {"cell": {"a": 4.874, "c": 23.142}, "sites": [["Tl", "6c", 0, 0, 0.2416], ["At", "3a", 0, 0, 0], ["Br", "3b", 0, 0, 0.5]], "relaxed_in": "r²SCAN+rVV10", "starting_structure": "a guess, made by putting other elements into another crystal's structure, with its cell estimated from like compounds, by learned potentials and a fit to DFT's volumes"}, "values": {"band_gap_eV": 2.27, "gap_type": "direct", "valence_top_at": "Γ", "conduction_bottom_at": "Γ", "least_direct_gap_eV": 2.27, "band_gap_with_spin_orbit_eV": 1.61, "least_direct_gap_with_spin_orbit_eV": 1.61}, "ground_state": {"method": "r²SCAN+rVV10", "program": "dft", "energy_above_hull_meV_per_atom": 28, "band_gap_eV": 1.96, "band_gap_with_spin_orbit_eV": 1.34, "magnetic_order": "none"}, "run_times": {"this_property": ["HSE06 single point, 2 runs (4 atoms): 7 s (64 k-points) and 7 s (25 k-points) on 16 vCPUs (Intel Xeon).", "HSE06+SOC single point (4 atoms, 25 k-points): 26 s on 16 vCPUs (Intel Xeon).", "Together these used 11 vCPU-minutes."]}}